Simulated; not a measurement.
{"formula": "La2CuInS5", "space_group": "Cmc2_1", "property": "electric field gradients and quadrupole couplings", "method": {"name": "r²SCAN", "program": "dft", "known_error": "In our tests on 74 crystals, 83 quadrupole couplings of various elements lay typically 10% from the measured ones, and within 25% four times in five, though small ones can be far off."}, "notes": ["The gradients are for atoms at rest. Vzz is the tensor's principal value of largest size. A coupling is the size of eQVzz/h, for the isotope's tabulated quadrupole moment Q (Stone, IAEA, INDC(NDS)-0833, 2021). A site's number counts its element's sites in the structure's order.", "Spin–orbit coupling is left out, which can move the gradients at and beside In. In our tests it moved some heavy elements' by next to nothing, and Bi's in Bi₂Se₃ by over half.", "The remaining notes are on the crystal's structure and ground state.", "r²SCAN puts Cu's and Ag's filled d levels too high, so such a compound's gap is typically 0.6 to 1.1 eV too narrow, and can close."], "caution": "The crystal's structure or ground state is in some doubt; see the notes after the results.", "values": {"sites": {"La1": {"Vzz_1e21_V_per_m2": -8.38, "asymmetry": 0.79, "isotope": "139La", "quadrupole_coupling_size_MHz": 41.7, "highest_NQR_line_MHz": 8.35}, "La2": {"Vzz_1e21_V_per_m2": 7.69, "asymmetry": 0.43, "isotope": "139La", "quadrupole_coupling_size_MHz": 38.3, "highest_NQR_line_MHz": 8.05}, "Cu": {"Vzz_1e21_V_per_m2": 5.97, "asymmetry": 0.34, "Vzz_axis": "towards a neighbouring S", "isotope": "63Cu", "quadrupole_coupling_size_MHz": 31.8, "highest_NQR_line_MHz": 16.2}, "In": {"Vzz_1e21_V_per_m2": -3.0, "asymmetry": 0.8, "isotope": "115In", "quadrupole_coupling_size_MHz": 56.1, "highest_NQR_line_MHz": 8.84}, "S1": {"Vzz_1e21_V_per_m2": 5.79, "asymmetry": 0.37, "isotope": "33S", "quadrupole_coupling_size_MHz": 9.72, "highest_NQR_line_MHz": 4.97}, "S2": {"Vzz_1e21_V_per_m2": -5.27, "asymmetry": 0.77, "isotope": "33S", "quadrupole_coupling_size_MHz": 8.84, "highest_NQR_line_MHz": 4.84}, "S3": {"Vzz_1e21_V_per_m2": -7.48, "asymmetry": 0.68, "isotope": "33S", "quadrupole_coupling_size_MHz": 12.6, "highest_NQR_line_MHz": 6.74}, "S4": {"Vzz_1e21_V_per_m2": 5.75, "asymmetry": 0.35, "isotope": "33S", "quadrupole_coupling_size_MHz": 9.65, "highest_NQR_line_MHz": 4.92}, "S5": {"Vzz_1e21_V_per_m2": 3.0, "asymmetry": 0.35, "isotope": "33S", "quadrupole_coupling_size_MHz": 5.03, "highest_NQR_line_MHz": 2.57}}}, "structure": {"cell": {"a": 3.96, "b": 16.646, "c": 11.745}, "sites": [["La", "4a", 0, 0.1114, 0], ["La", "4a", 0, 0.1233, 0.3857], ["Cu", "4a", 0, 0.4991, 0.7077], ["In", "4a", 0, 0.1922, 0.6852], ["S", "4a", 0, 0.0423, 0.6334], ["S", "4a", 0, 0.2901, 0.0308], ["S", "4a", 0, 0.3019, 0.3372], ["S", "4a", 0, 0.3532, 0.6877], ["S", "4a", 0, 0.4984, 0.4019]], "relaxed_in": "r²SCAN", "starting_structure": "a calculated one from the Alexandria database"}, "ground_state": {"method": "r²SCAN", "program": "dft", "energy_above_hull_meV_per_atom": 40, "magnetic_order": "none"}, "notes_on_the_results": {"notes": ["By Löwdin's projections, Cu's d orbitals hold 9.75 electrons, and dxy + dx²−y² − (dxz + dyz)/2 − dz² is 0.00, with z along the axis of Vzz. These counts move charge from anions to cations, so they compare only between sites with like neighbours, and to about 0.03 electron. A positive imbalance makes Vzz more positive, but uneven p orbitals, which aren't counted, often outweigh it.", "The remaining notes are on the crystal's structure and ground state.", "The crystal lies 40 meV per atom above another structure of this formula, one from the Materials Project in space group Pnma."]}, "run_times": {"this_property": ["r²SCAN single point with electric field gradients (18 atoms, 120 k-points): 64 s on 4 vCPUs (AMD EPYC).", "r²SCAN single point (18 atoms, 120 k-points): 71 s on 4 vCPUs (AMD EPYC).", "Together these used 9.0 vCPU-minutes."]}}